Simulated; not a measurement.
{"formula": "Ba2DySbO6", "space_group": "Fm-3m", "property": "point defect", "of": {"defect": "F on O's site"}, "method": {"name": "HSE06 supercell at one k-point, with the atoms held where r²SCAN left them after a search in PBEsol, and corrected for its size", "program": "VASP 6.6.1, with our DFT code for the band gap and the permittivities, and pydefect 0.10.1 for the correction"}, "notes": ["Charges from +1 to −1 were calculated, in a supercell of 60 atoms whose images lie 10.3 Å apart. There, at one mean-value k-point, away from Γ, VASP relaxed twelve defect structures with PBEsol, and then, with r²SCAN, the best at each charge that the defect held. A relaxation stops, often at its first step in the second functional, once it is predicted to gain under 4 meV more in the first or 8 meV in the second, and that gain is counted. One that runs out of steps may have up to 50 meV left. The size correction (after Kumagai and Oba) uses a static permittivity of 22.", "Only the nearest neighbours are listed, so longer bonds may be left out.", "The remaining notes are on the crystal's structure and ground state.", "Dy is calculated as trivalent, with its 4f electrons held in the core, so their moment and levels are left out. Its PAW file is pslibrary's, regenerated with an added f projector that was set by agreement with VASP.", "The gap in r²SCAN is usually too narrow, but the 4f levels that are left out, above all Pr's and Tb's, can really lie inside a wide gap, and make the real one narrower still.", "The ground state's values with spin–orbit coupling are our DFT code's without it, plus the changes that VASP finds in r²SCAN, since our DFT code can't add it with our PAW files that hold 4f electrons in the core."], "caution": "Some of these results are doubtful; see the notes after them.", "values": {"host_band_gap_eV": 5.64, "stable_charges": [1, -1], "transition_levels": [{"charges": "+1/-1", "above_valence_band_eV": 4.1, "below_conduction_band_eV": 1.53}]}, "structure": {"cell": {"a": 8.434}, "sites": [["Ba", "8c", 0.25, 0.25, 0.25], ["Dy", "4a", 0, 0, 0], ["Sb", "4b", 0.5, 0.5, 0.5], ["O", "24e", 0.2639, 0, 0]], "relaxed_in": "r²SCAN", "starting_structure": "a measured one from the Crystallography Open Database"}, "ground_state": {"method": "r²SCAN", "program": "our DFT code", "energy_above_hull_meV_per_atom": 0, "magnetic_order_without_4f_moments": "none"}, "notes_on_the_results": {"notes": ["VASP then ran HSE06 on three of the defect's structures and on the perfect cell, with the atoms held. Those are the states that were stable in r²SCAN or might become so, and the hybrid hasn't tested any other charge. The valence-band top is the perfect cell's highest level, moved by r²SCAN's step from its k-point to the true top, and the gap of 5.6 eV is HSE06's by our DFT code. These values leave out spin–orbit coupling, which hardly changes the ground state's gap. The 4f electrons of Dy are held in the core, so any band edge, level or trapping that they would bring is left out.", "As the Fermi level rises through the gap, the defect's charge goes from +1 to −1. (+1/−1) lies 4.10 eV above the valence-band top and 1.53 eV below the conduction-band bottom. It takes more than one electron at once (negative U), and there the charge 0 lies 0.37 eV higher.", "Counting from the valence-band top, the study from r²SCAN's energies, in the same gap, has (+1/−1) at 4.17 eV.", "At a charge of +1, it has 1 Sb at 2.15 Å, 1 Dy at 2.29 Å and 2 Ba at 2.93 Å, where O had 1 Sb at 1.99 Å, 1 Dy at 2.23 Å and 2 Ba at 2.98 Å. At a charge of −1, it has 1 Dy at 2.14 Å, 2 Ba at 2.53 Å and 1 O at 2.57 Å, where O had 1 Sb at 1.99 Å and 1 Dy at 2.23 Å (of which 1 Sb is now 2.65 Å away), and lies 1.1 Å off the site.", "HSE06 often makes so wide a gap too narrow, by a few tenths of an eV or, in the widest, by over 2 eV, so levels may lie further from one edge or both than is given, and one just inside the true gap may be missed."], "on_the_method": {"known_error": "Twenty donors' levels were 0.13 eV from measured ones on average, but the eight deeper than 0.1 eV were 0.3 off and the worst 1.2."}}, "run_times": {"this_property": ["Our DFT code, r²SCAN single point (10 atoms, 4×4×4 k-mesh): 7 s on 4 vCPUs (Intel Xeon Platinum 8488C).", "Our DFT code, HSE06 single point with band energies (10 atoms, 4×4×4 k-mesh, bands at 1 k-point): 17 s on 16 vCPUs (Intel Xeon).", "Our DFT code, r²SCAN single point with band energies (10 atoms, 5×5×5 k-mesh, bands at 4 k-points): 6 s on 4 vCPUs (Intel Xeon).", "Our DFT code, r²SCAN DFPT Γ-point phonons, permittivity and Born charges with their ground state (10 atoms, 4×4×4 k-mesh, 4×4×4 k-mesh for the field's response in a reduced basis, 8×8×8 k-mesh for the sum of the electric susceptibility): 5.1 min on 4 vCPUs (Intel Xeon 6975P-C).", "pydefect, finite-size charge corrections, 13 runs: 2 to 3 s each on 4 vCPUs (AMD EPYC), summing to 29 s.", "Its runs, timed or not, include those on the perfect crystal, and the semilocal search for the defect's structures."]}}